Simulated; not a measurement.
{"formula": "YMg", "space_group": "P4/nmm", "property": "a calculation that gave no result", "of": {"calculation": "magnetocrystalline anisotropy", "settings": {"functional": "r2SCAN", "self-consistent": false}}, "method": {"name": "magnetocrystalline anisotropy, for the crystal as relaxed in r²SCAN", "program": "dft"}, "notes": ["The remaining notes are on the crystal's structure and ground state.", "r²SCAN can give a metal moments that are too large, or that the real one lacks, and can choose the wrong order."], "caution": "The crystal's structure or ground state is in some doubt; see the notes after the results.", "structure": {"origin_choice": 2, "cell": {"a": 3.5, "c": 9.195}, "sites": [["Y", "2c", 0.25, 0.25, 0.1428], ["Mg", "2c", 0.25, 0.25, 0.6025]], "relaxed_in": "r²SCAN", "starting_structure": "a calculated one from the Alexandria database"}, "ground_state": {"method": "r²SCAN", "program": "dft", "energy_above_hull_meV_per_atom": 68, "magnetic_order": "antiferromagnetic", "kind_of_order_is_decided_in_this_method": false}, "notes_on_the_results": {"notes": ["The anisotropy is not settled, since the spins' response to spin–orbit coupling could not be solved.", "The remaining notes are on the crystal's structure and ground state.", "The crystal lies 68 meV per atom above another structure of this formula, a measured one (COD 1539461) in space group Pm-3m.", "The magnetic order is undecided, since the lowest states are too close to rank with confidence.", "In its magnetic order, a distortion strains the crystal by up to 0.3%, which is averaged out in the structure that is given."]}, "run_times": {"this_calculation": ["r²SCAN single point with force-theorem magnetic anisotropy, stopped by an error (16 atoms, 108 k-points, spin-polarised): 44 s on 16 vCPUs (AMD EPYC)."]}}